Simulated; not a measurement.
{"formula": "SrFe2Cl8", "space_group": "C2/c", "property": "electric field gradients and quadrupole couplings", "method": {"name": "r²SCAN+U+rVV10 (U = 2.5 eV on Fe)", "program": "dft", "known_error": "In our tests on 74 crystals, none a known magnet or with a U, 83 quadrupole couplings lay typically 10% from the measured ones, but small ones can be far off, and in four salts with nearly degenerate d orbitals Fe's Mössbauer splittings were mostly 1.6 to 3 times too large."}, "notes": ["The gradients are for atoms at rest. Vzz is the tensor's principal value of largest size. A coupling is the size of eQVzz/h, for the isotope's tabulated quadrupole moment Q (Stone, IAEA, INDC(NDS)-0833, 2021). A site's number counts its element's sites in the structure's order.", "The gradients are those of the magnetic state, whose order, uneven filling of the orbitals or slight distortion can give a site a gradient or an asymmetry that the structure's symmetry forbids. Where it makes a site's atoms differ, the largest is given. An NQR line leaves out the hyperfine field of that order, which would split it.", "The remaining notes are on the crystal's structure and ground state.", "In our tests on five chlorides and bromides, the gap in r²SCAN with a U was up to 1.5 eV too narrow.", "r²SCAN+U+rVV10 can choose the wrong magnetic order, or give one to a crystal that really has none."], "caution": "Some of these results are doubtful; see the notes after them.", "structure": {"cell": {"a": 16.172, "b": 9.243, "c": 10.84, "beta": 131.02}, "sites": [["Sr", "4e", 0, 0.0358, 0.25], ["Fe", "8f", 0.0975, 0.2684, 0.0548], ["Cl", "8f", 0.0707, 0.1661, 0.6123], ["Cl", "8f", 0.1078, 0.4824, -0.011], ["Cl", "8f", 0.1485, 0.2543, 0.3012], ["Cl", "8f", 0.194, 0.1087, 1.0403]], "relaxed_in": "r²SCAN+U+rVV10 (U = 2.5 eV on Fe)", "starting_structure": "a calculated one from the Alexandria database"}, "values": {"sites": {"Sr": {"Vzz_1e21_V_per_m2": 3.46, "asymmetry": 0.93, "isotope": "87Sr", "quadrupole_coupling_size_MHz": 25.5, "highest_NQR_line_MHz": 3.94}, "Fe": {"Vzz_1e21_V_per_m2": -5.66, "asymmetry": 0.68}, "Cl1": {"Vzz_1e21_V_per_m2": 8.28, "asymmetry": 0.51, "Vzz_axis": "towards a neighbouring Fe", "isotope": "35Cl", "quadrupole_coupling_size_MHz": 16.3, "highest_NQR_line_MHz": 8.53}, "Cl2": {"Vzz_1e21_V_per_m2": 9.37, "asymmetry": 0.11, "Vzz_axis": "towards a neighbouring Fe", "isotope": "35Cl", "quadrupole_coupling_size_MHz": 18.5, "highest_NQR_line_MHz": 9.27}, "Cl3": {"Vzz_1e21_V_per_m2": 9.2, "asymmetry": 0.44, "Vzz_axis": "towards a neighbouring Fe", "isotope": "35Cl", "quadrupole_coupling_size_MHz": 18.2, "highest_NQR_line_MHz": 9.37}, "Cl4": {"Vzz_1e21_V_per_m2": 9.44, "asymmetry": 0.53, "Vzz_axis": "towards a neighbouring Fe", "isotope": "35Cl", "quadrupole_coupling_size_MHz": 18.6, "highest_NQR_line_MHz": 9.75}}}, "ground_state": {"method": "r²SCAN+U+rVV10", "program": "dft", "energy_above_hull_meV_per_atom": 56, "magnetic_order": "antiferromagnetic"}, "notes_on_the_results": {"notes": ["By Löwdin's projections, Cl2's p orbital along the axis of Vzz holds 1.73 electrons, and the two across it 1.88 each on average; Cl3's p orbital along the axis of Vzz holds 1.74 electrons, and the two across it 1.88 each on average; Cl4's p orbital along the axis of Vzz holds 1.74 electrons, and the two across it 1.88 each on average. These counts move charge from anions to cations, so they compare only between sites with like neighbours, and to about 0.03 electron. In our tests an imbalance of under 0.2 electron followed the gradient poorly.", "Where the asymmetry is near 1, Vzz's sign and axis say little.", "The remaining notes are on the crystal's structure and ground state.", "The crystal's relaxation moved far from the starting structure.", "Another structure of this formula, one built by analogy with a form of SrAl₂Cl₈, in space group I4_1/acd, lies 5 meV per atom below the crystal."]}, "run_times": {"this_property": ["r²SCAN+U+rVV10 single point with electric field gradients (44 atoms, 36 k-points, spin-polarised): 50 s on 16 vCPUs (AMD EPYC).", "r²SCAN+U+rVV10 single point (44 atoms, 36 k-points, spin-polarised): 1.9 min on 16 vCPUs (AMD EPYC).", "Together these used 43 vCPU-minutes."]}}